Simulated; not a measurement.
{"formula": "CaAgBi", "space_group": "P6_3mc", "property": "self-trapping of a carrier as a small polaron", "of": {"carrier": "electron"}, "method": {"name": "r²SCAN+rVV10 supercell at one k-point, searched from several distortions in PBEsol, with the carrier's self-interaction avoided by taking its energy from an orbital of the distorted, neutral cell and its forces from a run with a twentieth of it", "program": "VASP 6.6.1, with our DFT code for the permittivities", "known_error": "In 34 cases in oxides and halides, of which only three were free holes, it agreed with measurement on whether a carrier traps itself."}, "notes": ["A starting distortion around a single atom was calculated for Ca and Ag, and for no other element.", "The values leave out spin–orbit coupling."], "caution": "The crystal's structure or ground state is in some doubt; see the notes after the results.", "structure": {"cell": {"a": 4.826, "c": 7.761}, "sites": [["Ca", "2a", 0, 0, 0], ["Ag", "2b", "1/3", "2/3", 0.1828], ["Bi", "2b", "1/3", "2/3", 0.7842]], "relaxed_in": "r²SCAN+rVV10", "starting_structure": "a calculated one from the Materials Project"}, "values": {"trapping_energy_eV": 0.0}, "ground_state": {"method": "r²SCAN+rVV10", "program": "our DFT code", "energy_above_hull_meV_per_atom": 0, "magnetic_order": "none"}, "notes_on_the_results": {"notes": ["The supercell has 48 atoms, and its images lie 9.7 Å apart. In that cell, at one mean-value k-point, away from Γ, VASP relaxed three starting distortions with PBEsol, in which none bound the electron, and then the likeliest of them with r²SCAN+rVV10. In r²SCAN+rVV10, at that k-point, the undistorted cell's lowest empty orbital is 39% on Ca, 33% on Ag and 28% on Bi, counting only what lies within spheres about the atoms, which would miss much of it if it is s-like.", "No self-trapped electron was found. From the likeliest starting structure it spread too far to count as localised in both functionals, even when the forces that it exerts on the atoms were artificially increased. So the trapping energy is given as 0. A large polaron, wider than the cell, isn't ruled out.", "The remaining notes are on the crystal's structure and ground state.", "In r²SCAN+rVV10, a gap as narrow as this crystal's is often half the real one, or less.", "Spin–orbit coupling takes the ground state's density of states at the Fermi level from 0.00 to 0.04 per eV per atom."]}, "run_times": {"this_property": ["Our DFT code, r²SCAN single point, 2 runs (6 atoms): 6 s (75 k-points) and 9 s (320 k-points) on 4 vCPUs (AMD EPYC).", "Our DFT code, r²SCAN single point with band energies, 5 runs (6 atoms, 196 k-points): from 9 s (bands at 3 k-points) to 20 s (bands at 88 k-points) on 4 vCPUs (AMD EPYC), summing to 63 s.", "Our DFT code, r²SCAN DFPT permittivity and Born charges with their ground state (6 atoms, 75 k-points): 3.6 min on 4 vCPUs (AMD EPYC).", "Our DFT code, r²SCAN DFPT Γ-point phonons with their ground state (6 atoms, 75 k-points): 12 min on 4 vCPUs (AMD EPYC)."]}}